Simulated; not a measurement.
{"film": "amorphous MgSiO₃", "guest": "Rh", "charge": "+1", "method": "Plane-wave PAW DFT in our DFT code, at Γ, in fixed periodic cells with one added atom of the guest. Many starts were proposed by a learned potential, and r²SCAN found every structure here, with a cutoff of 330 eV, coarse grids and a held total spin. Energies are single points at those structures, with a free spin and the program's search for lower electronic states, in r²SCAN, r²SCAN+rVV10 and PBEsol at 570 eV, and in HSE06 and DD-PBE0 at 510 eV. (The cutoffs are smooth, and the program's warnings quote their upper ends, 10% higher.) Another method may prefer another site, spin or path than r²SCAN's. DD-PBE0 is PBE0 with 1/ε∞ of exact exchange, here 0.4. A full shell with a wide gap was tested for a magnetic state only in r²SCAN. There is no spin–orbit coupling, and no thermal or zero-point term. A cell's highest filled and lowest empty Kohn–Sham levels are given where they lie at the guest, shifted for its images, which can put them outside the gap.", "cells": "The film is modelled by 5 periodic cells, with no surface, which were chosen from 8 for a low energy and a wide gap. They were quenched from the melt, with springs to keep hot anions from pairing: 5 by the learned potential NEP89, under 1 GPa, at a median of about 9 K/ps. The learned potential PET-MAD-S 1.6 then annealed each briefly and kept whichever of 210 or more local disturbances lowered it, and r²SCAN+rVV10 relaxed it to zero stress. This record uses 2 of them.", "check_against_measurements": "This film and charge haven't been checked. In the method's main check, which it missed, singly charged ions' barriers in SiO₂ and As₂Se₃ were about a quarter too low. Six looser comparisons were from 56% too low to 31% too high, and four disputed or doubtful measurements were missed by factors of 2 to 9.", "known_errors": "Cells' barriers scatter by a median 21% of their mean. A missed chain leaves a barrier too high, and a missed site too low. Searched twice as hard from another seed, 11 barriers under 2.8 eV moved by a mean of 7% (37% at worst). Higher ones are usually too high: 11 moved by a mean of 12% (39% at worst), mostly downwards. The RPA, at r²SCAN's structures, differed from 113 full shells' barriers by a mean of 4%, and VASP's r²SCAN from 14 barriers by 1%. In cells four times as large, 9 barriers at charge +1 moved by a mean of 1.4%, and 3 other saddles weren't found again. Real films have rarer and deeper traps, and other defects, than a few small cells do.", "film_alone": {"atoms_in_a_cell": {"Mg": 22, "O": 66, "Si": 22}, "density_g_per_cm3": 2.81, "r²SCAN_permittivity_at_Γ_as_a_median_of_three_cells": {"static": 7.14, "optical": 2.53}, "gap_at_Γ_eV": {"r²SCAN": 4.49, "r²SCAN+rVV10": 4.39, "PBEsol": 3.8, "HSE06": 5.57, "DD-PBE0": 7.84}}, "definitions": "A cell's barrier is the highest top on the lowest chain of hops found that takes the guest from its lowest site to a site at least 10 Å away, and counts from the lowest site. The search, in r²SCAN, pulled the guest from the low sites in many directions, ran elastic bands between some of them, converged the saddles that mattered, and relaxed to both sides of each. The other methods were run only at the first site and r²SCAN's one or two highest tops, so they can miss their own highest. It's that atom's own barrier, with no field and no other defect. The charge is the whole cell's, and the barrier has no correction for its images. The film's strain energy is that of its atoms as they stand, with the guest taken away, over the untouched film. Its lasting change compares the last site with the first, each emptied and relaxed. Two of the film's atoms count as bonded up to 0.33 Å over their covalent radii's sum, unless both are Si, Ge, B or P and they share two or more N, O or C neighbours. A bond is listed as broken or made only if their distance also changes by over 0.5 Å, and a metal's contacts with metals, Si or Ge aren't listed.", "this_charge's_mean_energy_over_the_stablest_at_mid-gap_eV": {"r²SCAN": 0.0, "HSE06": 0.0}, "methods_spread_percent_of_r²SCAN's": 7, "methods_agree_on_the_cells'_order": true, "by_cell": {"cell 1": {"search": "6 paths that a learned potential proposed, 162 pulls and 15 bands met 80 sites and 25 converged saddles, in 7,951 force calls, of which the last 3,862 gained little or nothing.", "r²SCAN": {"lowest_site": {"film's_bonds_changed": {"broken": {"Mg–O": 1}, "made": {"Mg–O": 1}}, "neighbours_Å": "O 2.19, O 2.21, O 2.27", "guest's_Bader_charge_e": 0.6, "cell's_moment_μB": 2.0, "guest's_Hirshfeld_moment_μB": 1.75, "highest_filled_level": {"over_the_film's_valence_edge_eV": 1.14, "share_on_the_guest": 0.83}, "lowest_empty_level": {"over_the_film's_valence_edge_eV": 2.95, "share_on_the_guest": 0.81}, "film's_strain_energy_eV": 0.73, "atoms_within_3.6_Å_of_the_guest_xyz": "O -1.40 -0.08 -1.67; O 1.92 1.02 0.35; O 0.88 -1.98 0.69; Mg 0.34 -0.11 -2.91; O 1.09 -0.08 2.79; Mg 0.28 -1.88 2.48; O 0.24 3.02 1.07; Si 1.78 2.51 1.05; Mg 3.18 0.07 -0.82; O -1.37 0.81 2.92; O -1.75 -1.97 2.11; Si -2.42 1.12 -2.26; Si 1.91 -2.96 -0.03; O 2.33 -0.16 -2.66"}, "highest_top": {"distance_from_the_lowest_site_Å": 12.9, "film's_bonds_changed_since_then": {"broken": {"Mg–O": 3}, "made": {"Mg–O": 1}}, "neighbours_Å": "O 2.14, O 2.20, O 2.37, O 2.63, Mg 2.67", "guest's_Bader_charge_e": 0.52, "cell's_moment_μB": 2.0, "guest's_Hirshfeld_moment_μB": 1.64, "highest_filled_level": {"over_the_film's_valence_edge_eV": 0.5, "share_on_the_guest": 0.8}, "lowest_empty_level": {"over_the_film's_valence_edge_eV": 2.22, "share_on_the_guest": 0.8}, "film's_strain_energy_eV": 1.1, "atoms_within_3.6_Å_of_the_guest_xyz": "O 2.05 -0.19 -0.58; O -2.14 -0.28 -0.43; O -0.03 1.54 1.81; O 0.92 2.36 -0.71; Mg -1.55 -1.71 1.34; O -0.71 0.53 -2.53; O 0.06 -2.66 0.61; Si 2.26 1.50 -0.37; Si -1.78 -0.65 -1.98; Si -1.01 0.56 2.68; O -0.26 -0.86 2.87; Mg -0.79 2.91 0.47; Mg 2.55 -0.54 1.67; O -1.09 -2.04 -2.07; Si 2.31 -1.24 -1.85; O -2.46 0.03 2.17; O 2.75 1.45 1.17; Mg -3.39 0.78 0.55; Mg 0.17 -3.26 -1.34; O 1.38 -0.97 -3.14"}, "hops": [{"top_eV": 0.44, "neighbours_at_the_top_Å": "O 2.03, O 2.10", "next_site_eV": 0.26, "neighbours_there_Å": "O 2.03, O 2.10", "guest_moves_Å": 0.4, "film's_largest_move_Å": 1.5, "lesser_sites_passed": 1}, {"top_eV": 2.0, "next_site_eV": 0.66, "neighbours_there_Å": "O 2.18, O 2.26, O 2.39, O 2.63", "guest_moves_Å": 5.0, "film's_largest_move_Å": 0.8, "lesser_sites_passed": 3}, {"top_eV": 1.3, "neighbours_at_the_top_Å": "O 2.15, O 2.26, O 2.40, O 2.46, O 2.53, Si 2.66", "next_site_eV": 0.48, "neighbours_there_Å": "O 2.15, O 2.29, O 2.34, O 2.58", "guest_moves_Å": 4.1, "film's_largest_move_Å": 0.4, "lesser_sites_passed": 4}, {"top_eV": 1.14, "neighbours_at_the_top_Å": "O 2.20, O 2.24, O 2.58", "next_site_eV": 0.96, "neighbours_there_Å": "O 2.26, O 2.27, O 2.36, O 2.38, Mg 3.15", "guest_moves_Å": 2.3, "film's_largest_move_Å": 0.8, "lesser_sites_passed": 1}, {"top_eV": 2.01, "neighbours_at_the_top_Å": "O 2.23, O 2.27, O 2.28, O 2.29, Mg 2.76", "next_site_eV": 1.83, "neighbours_there_Å": "O 2.21, O 2.21, O 2.36, O 2.40, O 2.44, Mg 2.73", "guest_moves_Å": 2.8, "film's_largest_move_Å": 2.3, "lesser_sites_passed": 2}, {"top_eV": 2.23, "neighbours_at_the_top_Å": "O 2.14, O 2.20, O 2.37, O 2.63, Mg 2.67", "next_site_eV": 1.86, "neighbours_there_Å": "O 2.17, O 2.25, O 2.30, O 2.32, O 2.38, Mg 2.58", "guest_moves_Å": 2.9, "film's_largest_move_Å": 2.4, "lesser_sites_passed": 4}], "film's_bonds_changed_at_the_end": {"broken": {"Mg–O": 1}, "made": {"Mg–O": 1}}, "lasting_change_in_the_film_eV": -0.15}}, "cell 2": {"search": "11 paths that a learned potential proposed, 208 pulls and 19 bands met 157 sites and 43 converged saddles, in 9,915 force calls, of which the last 3,950 gained little or nothing.", "r²SCAN": {"lowest_site": {"film's_bonds_changed": {"broken": {"Mg–O": 7}, "made": {"Mg–O": 7}}, "neighbours_Å": "O 2.03, O 2.07, O 2.12, Si 2.38, O 2.42", "guest's_Bader_charge_e": 0.42, "cell's_moment_μB": 0, "highest_filled_level": {"over_the_film's_valence_edge_eV": 1.29, "share_on_the_guest": 0.84}, "lowest_empty_level": {"over_the_film's_valence_edge_eV": 3.31, "share_on_the_guest": 0.65}, "film's_strain_energy_eV": 0.76, "atoms_within_3.6_Å_of_the_guest_xyz": "O -0.42 1.17 1.60; O -0.45 1.79 -0.94; O 0.85 -1.50 1.23; Si 0.96 1.37 -1.69; O 0.71 -0.17 -2.31; Mg 1.45 -0.01 2.37; O 2.44 1.62 -0.96; Si -1.32 0.49 2.78; Mg -0.42 3.05 0.71; O -2.53 -0.42 2.09; Mg -2.49 1.58 -1.52; Si 0.21 -2.91 1.66; O -1.24 -3.04 0.91; Si -0.54 -0.44 -3.39; O 3.18 0.50 1.44"}, "highest_top": {"distance_from_the_lowest_site_Å": 5.3, "film's_bonds_changed_since_then": {"broken": {"Mg–O": 6}, "made": {"Mg–O": 7}}, "neighbours_Å": "O 2.05, O 2.13, O 2.15, Mg 2.49, O 2.55, O 2.65", "guest's_Bader_charge_e": 0.47, "cell's_moment_μB": 0.0, "guest's_Hirshfeld_moment_μB": 0.04, "highest_filled_level": {"over_the_film's_valence_edge_eV": 1.17, "share_on_the_guest": 0.72}, "lowest_empty_level": {"over_the_film's_valence_edge_eV": 2.72, "share_on_the_guest": 0.71}, "film's_strain_energy_eV": 1.17}, "hops": [{"top_eV": 0.77, "neighbours_at_the_top_Å": "O 1.99, O 2.25, O 2.38", "next_site_eV": 0.58, "neighbours_there_Å": "O 2.10, O 2.13, O 2.26, O 2.39, Mg 2.69", "guest_moves_Å": 1.7, "film's_largest_move_Å": 0.3, "lesser_sites_passed": 1}, {"top_eV": 0.77, "neighbours_at_the_top_Å": "O 1.98", "next_site_eV": 0.3, "neighbours_there_Å": "O 2.15, O 2.16, O 2.37, Mg 3.31", "guest_moves_Å": 2.6, "film's_largest_move_Å": 0.9, "lesser_sites_passed": 3}, {"top_eV": 1.37, "neighbours_at_the_top_Å": "O 2.05, O 2.15, O 2.41, O 2.67", "next_site_eV": 1.16, "neighbours_there_Å": "O 2.01, O 2.13, O 2.13, O 2.42, Mg 2.55", "guest_moves_Å": 3.3, "film's_largest_move_Å": 1.0, "lesser_sites_passed": 1}, {"neighbours_at_the_top_Å": "O 2.05, O 2.13, O 2.15, Mg 2.49, O 2.55, O 2.65", "next_site_eV": 1.3, "neighbours_there_Å": "O 2.06, O 2.08, O 2.10, O 2.18, Si 2.41, Mg 2.57", "guest_moves_Å": 3.7, "film's_largest_move_Å": 1.0, "lesser_sites_passed": 6}, {"top_eV": 2.52, "neighbours_at_the_top_Å": "O 2.07, O 2.10, O 2.12, O 2.35, Si 2.40, O 2.62, Mg 2.77", "next_site_eV": 1.02, "neighbours_there_Å": "O 2.04, O 2.07, O 2.07, O 2.36, Mg 2.69", "guest_moves_Å": 2.1, "film's_largest_move_Å": 0.9, "lesser_sites_passed": 3}, {"top_eV": 2.22, "neighbours_at_the_top_Å": "O 2.06, O 2.16, O 2.18, O 2.31, Mg 2.60", "next_site_eV": 2.23, "neighbours_there_Å": "O 2.05, O 2.08, O 2.17, O 2.40", "guest_moves_Å": 1.5, "film's_largest_move_Å": 0.7, "lesser_sites_passed": 2}], "film's_bonds_changed_at_the_end": {"broken": {"Mg–O": 4}, "made": {"Mg–O": 3}}, "lasting_change_in_the_film_eV": 0.12}}}, "doubts": ["Some of these results are doubtful; see the notes after them."], "notes_on_the_results": {"doubts": ["At the highest top in cell 2, the state in DD-PBE0 has a moment of about 2 μB, but the structure was found with 0."]}, "run_times": ["further relaxations at one charge, in r²SCAN at the searches' cutoff, in our DFT code, 2 runs (111 atoms): 94 to 143 s each on one H100.", "a stretch of the search for hops, in r²SCAN at the searches' cutoff, in our DFT code, 4 runs (111 atoms): 400 to 1,046 s each on one H100.", "searches for saddles and their ends with a learned potential, and not DFT, 4 runs (111 atoms): 266 to 495 s each on one shared H100.", "saddles from proposed paths, in r²SCAN at the searches' cutoff, in our DFT code, 2 runs (111 atoms): 310 to 322 s each on one H100.", "bands that could complete a lower chain, in r²SCAN at the searches' cutoff, in our DFT code, 2 runs (111 atoms): 63 to 71 s each on one H100.", "single points in r²SCAN, with the search for lower states, in our DFT code, 8 runs (110 to 111 atoms): 56 to 1,273 s each on 8 vCPUs (AMD EPYC 9755).", "single points in r²SCAN, then r²SCAN+rVV10, then PBEsol, with the search for lower states, in our DFT code, 5 runs (111 atoms): 188 to 639 s each on 8 vCPUs (AMD EPYC 9755).", "single points in HSE06, then DD-PBE0, with the search for lower states, in our DFT code, 5 runs (111 atoms): 38 to 83 s each on one H100.", "relaxations of the film with the guest taken out, in r²SCAN at the searches' cutoff, in our DFT code, 2 runs (110 atoms): 218 to 312 s each on 4 vCPUs (AMD EPYC 9755)."]}